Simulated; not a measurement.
{"formula": "Zr2Pd4Pt", "space_group": "C2/m", "property": "plasma frequency and Fermi velocity", "method": {"name": "r²SCAN", "program": "The DFT code and BoltzTraP2 26.3.1", "known_error": "In our tests on 28 metals, its plasma frequencies missed the measured ones by 13% in the median and were mostly too high, most of all in the magnets Fe and FeSn, at 1.7 and 2.6 times the measured."}, "notes": ["BoltzTraP2 interpolated the bands from 1242 irreducible k-points. The sums over the Fermi surface are at 300 K, without spin–orbit coupling. The plasma frequency is Drude's, unscreened. All electrons are taken to have one mean free path λ, which isn't calculated. Correlations that make electrons heavier are left out."], "structure": {"cell": {"a": 9.207, "b": 3.902, "c": 6.487, "beta": 96.42}, "sites": [["Zr", "4i", 0.4218, 0, 0.2686], ["Pd", "4i", 0.1373, 0, 0.4235], ["Pd", "4i", 0.2861, 0, 0.8583], ["Pt", "2a", 0, 0, 0]], "relaxed_in": "r²SCAN", "starting_structure": "a calculated one from the Alexandria database"}, "values": {"plasma_frequency_eV": 3.61, "rms_fermi_velocity_1e5_m_per_s": 4.97, "resistivity_times_mean_free_path_1e-16_ohm_m2": 20.3, "lowest_plasma_frequency_eV": 3.19, "highest_plasma_frequency_eV": 3.88, "resistivity_times_mean_free_path_along_best_axis_1e-16_ohm_m2": 18.0, "resistivity_times_mean_free_path_along_worst_axis_1e-16_ohm_m2": 25.1}, "ground_state": {"method": "r²SCAN", "program": "dft", "energy_above_hull_meV_per_atom": 86, "magnetic_order": "none"}, "notes_on_the_results": {"notes": ["The plasma frequency is 3.88 eV at 2° from [101], 3.72 along b and 3.19 at 18° from [10−1], with a root mean square of 3.61. On their own k-mesh, these sums have 0.33 states per eV and atom at the Fermi level.", "The resistivity times λ is 18.0 × 10⁻¹⁶ Ω m² along [101], 19.1 along b and 25.1 at 20° from [10−1], with a harmonic mean of 20.3."]}, "run_times": {"this_property": ["r²SCAN single point with band energies, 5 runs (7 atoms, 400 k-points): from 10 s (bands at 208 k-points) to 19 s (bands at 513 k-points) on 16 vCPUs (AMD EPYC), summing to 72 s.", "BoltzTraP2, band interpolation and Boltzmann transport, 3 runs (7 atoms, 4 bands): from 6 s (513 irreducible k-points) to 10 s (1,242 irreducible k-points) on 4 vCPUs (AMD EPYC), summing to 23 s.", "Together these used 21 vCPU-minutes."]}}